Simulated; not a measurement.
{"material": "amorphous SiO₂/largely crystalline HfO₂ with an oxide layer of 75% V and 25% Ta", "family": "dipole layers between amorphous silica and largely crystalline hafnia", "design": {"dopant": "Ta", "codopant": "V", "share": 75}, "added_cations_1e14_per_cm2": {"Ta": 1.81, "V": 5.44}, "method": "Learned potentials made this structure. NEP89 quenched the two films, and PET-MAD relaxed them, and then, with every mass set to 25 u, melted the middle of the stack at 5000 K, held it at 3200 K for 4.5 ps, cooled it to 1400 K in 9 ps and then to 100 K, and relaxed it. r²SCAN at 500 eV (PAW, Γ point, dipole correction) then relaxed it for up to 12 steps, towards 0.12 eV/Å. Atoms tagged 0 stayed where the potentials put them, and those tagged 2 moved as one body. The undoped stacks' and crystalline oxides' values were calculated beforehand in the DFT code, with the same PAW files. A threshold shift is the vacuum step of a blank, which is the same stack with a layer of HfO₂, less this stack's.", "check_against_measurements": "This method missed its check: for six elements, differences between mean shifts were 0.32 V off, where 0.25 was allowed and predicting no change gives 0.44. That supports a large change's direction, and not its size. The other quantities are unchecked. No measured shift was compared for V.", "limits": "There is no silicon channel, gate metal or fixed charge, and the layer was put at the interface by hand. The potentials have no explicit long-range electrostatics. PET-MAD's energies favour large dipoles more than r²SCAN's do, so it probably exaggerates differences between layers. The slab's free faces can set its gap. The melt's height is fixed by an assumed volume for each oxide, which the added thickness mostly repeats.", "note": "This is one small glass. Its step scatters from glass to glass by 0.6 to 1.2 V, depending on the layer, so only the mean of many is a prediction. A state's shares are as the DFT code divides it among the atoms, and another division would give other shares.", "zero_of_the_shifts": "The blank only adds HfO₂ to HfO₂, which should shift nothing, yet its vacuum step lies 0.26 ± 0.05 V from that of the stack with no layer, for an unknown cause. So the zero of these shifts is unsure by about that much, and those from the blank were mostly more negative than the measured ones.", "threshold_shift_of_all_cells_V": {"mean": -0.383, "standard_error": 0.068, "cells": 124, "mean_from_the_stack_with_no_layer": -0.123}, "r2SCAN": {"vacuum_step_hafnia_less_silica_eV": -1.7, "slab_gap_eV": 2.517, "highest_filled_state_shares": {"O": 0.94, "Si": 0.01, "Hf": 0.01, "V": 0.03, "Ta": 0.01}, "lowest_empty_state_shares": {"O": 0.24, "Si": 0.01, "Hf": 0.0, "V": 0.74, "Ta": 0.0}, "threshold_shift_V": -0.154, "largest_force_left_eV_per_angstrom": 0.115, "dopants": {"Ta": {"effective_coordination_number": 5.49, "oxygen_bond_angstrom": 1.982, "share_of_its_oxygens_on_Si": 0.0, "share_of_its_oxygens_on_Hf": 0.55}, "V": {"effective_coordination_number": 3.74, "oxygen_bond_angstrom": 1.716, "share_of_its_oxygens_on_Si": 0.19, "share_of_its_oxygens_on_Hf": 0.24}}, "Si_O_Si_bridges": 46, "oxygens_on_one_Si": 4, "O_O_bonds": 0}, "structure_from_the_learned_potentials": {"cell_angstrom": [10.5, 10.5, 30.0], "elements": "O O O O O O O O O O Si O O Si O Si O Si Si Si O O Si O Si Si O O O O O O O O O Si Si Si Si O O O O Si Si Si Si O O O O O O Si O Si Si Si O Si Si O O O Si O O O O O O O Hf O O Hf O O O Hf Hf O Hf O Hf Hf Hf Hf O Hf O O Hf O O O Hf Hf Hf O O O O O O O O O O O O Hf Hf O Hf Hf O O O Hf O O Hf O O O O O Hf O O O O O O Hf O O Hf O O O O Hf O O O V O O V O O O V O O V Ta O O O O O O O Ta O O V O V", "tags": "0000001010011001100101110011100000010111111100110101001010111010101111111112112222111122112121221122222111122212112212111111212121221221221122221111111111111111111111111111", "positions_angstrom": [[5.554, 1.892, 6.272], [6.562, 4.452, 5.764], [10.26, 9.547, 7.71], [0.335, 1.472, 8.828], [4.855, 10.169, 7.637], [3.696, 0.195, 5.296], [8.212, 5.745, 12.178], [0.95, 10.071, 5.383], [10.323, 8.999, 12.042], [6.982, 8.707, 7.738], [5.445, 3.518, 6.566], [2.373, 8.752, 12.536], [3.835, 0.86, 11.675], [2.313, 3.588, 6.2], [0.058, 5.784, 7.975], [3.368, 7.142, 9.384], [0.888, 5.389, 10.539], [0.138, 5.9, 6.361], [1.889, 1.726, 8.432], [3.853, 8.176, 12.03], [4.656, 7.613, 8.542], [1.057, 9.764, 9.981], [9.266, 8.666, 10.85], [8.039, 4.062, 9.955], [2.177, 0.62, 5.756], [10.296, 10.442, 9.038], [4.951, 3.899, 11.596], [1.357, 0.713, 12.024], [7.357, 3.315, 12.417], [8.821, 9.131, 5.679], [3.919, 3.954, 6.108], [5.776, 3.847, 8.156], [0.394, 7.495, 6.011], [2.238, 0.575, 7.364], [6.264, 9.827, 5.496], [5.201, 0.026, 11.307], [7.304, 8.705, 6.124], [2.476, 1.671, 11.345], [0.523, 6.451, 9.36], [7.926, 8.208, 11.635], [4.607, 9.881, 17.631], [6.136, 5.661, 10.089], [1.879, 7.185, 8.806], [0.889, 4.356, 11.807], [7.601, 5.665, 6.206], [6.919, 4.729, 8.96], [5.89, 2.686, 12.246], [5.023, 9.261, 12.358], [7.612, 5.646, 7.829], [3.6, 5.641, 9.966], [9.173, 5.46, 5.76], [6.333, 1.369, 15.631], [2.057, 3.175, 7.748], [10.387, 9.056, 6.167], [8.996, 10.016, 9.926], [5.102, 0.3, 6.152], [4.82, 5.425, 11.028], [5.566, 8.991, 8.502], [9.889, 3.733, 11.82], [1.257, 9.629, 11.64], [8.37, 4.236, 11.576], [7.103, 7.134, 5.669], [3.436, 8.3, 10.483], [1.957, 2.213, 5.334], [7.974, 7.169, 12.904], [1.336, 4.87, 5.85], [5.666, 9.746, 9.942], [1.174, 5.157, 13.208], [2.027, 3.188, 11.735], [9.867, 7.449, 9.924], [2.742, 1.723, 9.749], [6.224, 1.288, 11.439], [4.922, 2.993, 19.11], [1.317, 4.342, 20.996], [8.377, 6.959, 21.081], [1.328, 7.224, 23.172], [4.527, 7.339, 17.36], [10.256, 4.144, 19.064], [8.328, 5.858, 24.647], [10.078, 4.559, 24.276], [4.83, 1.975, 23.175], [4.83, 5.855, 24.644], [10.148, 5.548, 20.59], [8.294, 1.729, 21.015], [1.238, 2.854, 19.539], [8.367, 8.104, 19.434], [6.576, 9.807, 24.274], [6.581, 4.562, 24.274], [4.54, 4.771, 17.725], [6.676, 0.357, 20.57], [6.576, 8.335, 22.882], [4.821, 4.396, 20.815], [1.327, 1.973, 23.176], [1.362, 6.913, 20.997], [1.327, 8.664, 24.697], [8.326, 0.606, 24.651], [5.088, 8.28, 19.151], [10.044, 0.312, 20.603], [10.076, 9.809, 24.275], [3.079, 3.084, 22.89], [10.078, 3.085, 22.888], [8.325, 8.664, 24.694], [4.831, 3.415, 24.701], [0.813, 0.661, 16.722], [8.37, 9.627, 20.815], [4.771, 6.907, 20.846], [6.746, 1.543, 18.872], [4.824, 0.606, 24.646], [10.078, 8.334, 22.884], [3.078, 8.336, 22.884], [1.176, 9.614, 20.672], [8.327, 7.223, 23.169], [3.064, 5.392, 20.605], [6.823, 9.481, 18.831], [4.827, 7.223, 23.17], [3.079, 4.559, 24.277], [1.327, 1.611, 21.102], [1.329, 5.854, 24.645], [9.454, 9.031, 16.114], [6.534, 5.507, 20.581], [10.034, 6.945, 19.071], [1.406, 3.39, 15.31], [1.29, 8.131, 19.22], [2.576, 5.84, 15.827], [8.329, 3.416, 24.701], [5.056, 9.673, 20.75], [10.075, 5.806, 22.689], [6.717, 6.938, 19.131], [8.328, 1.972, 23.176], [4.773, 1.653, 20.776], [1.327, 3.413, 24.704], [3.07, 0.557, 22.69], [9.056, 7.638, 14.053], [3.078, 5.808, 22.69], [10.074, 0.557, 22.691], [3.128, 0.043, 20.639], [4.828, 8.663, 24.698], [6.575, 0.557, 22.69], [8.449, 3.086, 19.203], [2.501, 6.302, 18.758], [1.325, 0.604, 24.649], [6.58, 5.807, 22.687], [6.581, 3.086, 22.887], [3.076, 9.81, 24.275], [7.863, 6.726, 16.514], [10.307, 5.414, 15.798], [3.317, 0.791, 15.466], [4.629, 2.054, 15.266], [9.975, 9.464, 18.755], [2.999, 3.661, 19.258], [8.598, 5.039, 16.133], [6.611, 4.047, 19.139], [3.169, 8.769, 19.624], [5.111, 2.209, 13.575], [3.541, 5.997, 17.312], [4.489, 6.627, 12.158], [8.399, 4.463, 20.738], [7.788, 8.002, 15.356], [6.292, 0.43, 17.219], [6.737, 7.406, 13.995], [10.058, 1.636, 19.106], [2.534, 1.004, 18.871], [7.931, 4.574, 14.787], [4.158, 3.529, 15.526], [4.738, 1.814, 17.409], [8.394, 0.653, 17.136], [2.746, 0.114, 17.152], [8.384, 3.78, 17.253], [1.951, 8.95, 17.382], [9.843, 10.301, 17.105], [6.846, 9.25, 16.049], [1.279, 4.924, 14.984]]}, "structure_after_r2SCAN": {"cell_angstrom": [10.5, 10.5, 30.0], "elements": "O O O O O O O O O O Si O O Si O Si O Si Si Si O O Si O Si Si O O O O O O O O O Si Si Si Si O O O O Si Si Si Si O O O O O O Si O Si Si Si O Si Si O O O Si O O O O O O O Hf O O Hf O O O Hf Hf O Hf O Hf Hf Hf Hf O Hf O O Hf O O O Hf Hf Hf O O O O O O O O O O O O Hf Hf O Hf Hf O O O Hf O O Hf O O O O O Hf O O O O O O Hf O O Hf O O O O Hf O O O V O O V O O O V O O V Ta O O O O O O O Ta O O V O V", "tags": "0000001010011001100101110011100000010111111100110101001010111010101111111112112222111122112121221122222111122212112212111111212121221221221122221111111111111111111111111111", "positions_angstrom": [[5.554, 1.892, 6.272], [6.562, 4.452, 5.764], [10.26, 9.547, 7.71], [0.335, 1.472, 8.828], [4.855, 10.169, 7.637], [3.696, 0.195, 5.296], [8.328, 5.675, 12.11], [0.95, 10.071, 5.383], [10.35, 9.031, 12.047], [6.982, 8.707, 7.738], [5.445, 3.518, 6.566], [2.41, 8.779, 12.543], [3.882, 0.86, 11.659], [2.313, 3.588, 6.2], [0.058, 5.784, 7.975], [3.39, 7.133, 9.397], [0.934, 5.372, 10.483], [0.138, 5.9, 6.361], [1.889, 1.726, 8.432], [3.887, 8.196, 12.035], [4.656, 7.613, 8.542], [1.068, 9.77, 9.981], [9.307, 8.666, 10.851], [8.053, 4.021, 9.912], [2.177, 0.62, 5.756], [10.296, 10.442, 9.038], [5.034, 3.919, 11.646], [1.401, 0.73, 12.02], [7.463, 3.255, 12.379], [8.821, 9.131, 5.679], [3.919, 3.954, 6.108], [5.776, 3.847, 8.156], [0.394, 7.495, 6.011], [2.238, 0.575, 7.364], [6.264, 9.827, 5.496], [5.245, 0.03, 11.287], [7.304, 8.705, 6.124], [2.527, 1.664, 11.325], [0.554, 6.456, 9.339], [7.985, 8.161, 11.641], [4.871, 9.761, 17.533], [6.17, 5.666, 10.1], [1.914, 7.177, 8.794], [0.961, 4.34, 11.734], [7.601, 5.665, 6.206], [6.919, 4.729, 8.96], [5.982, 2.668, 12.207], [5.07, 9.274, 12.353], [7.612, 5.646, 7.829], [3.634, 5.642, 10.009], [9.173, 5.46, 5.76], [6.577, 1.202, 15.508], [2.057, 3.175, 7.748], [10.387, 9.056, 6.167], [9.005, 10.008, 9.933], [5.102, 0.3, 6.152], [4.866, 5.438, 11.058], [5.566, 8.991, 8.502], [9.981, 3.672, 11.747], [1.286, 9.647, 11.64], [8.458, 4.167, 11.512], [7.103, 7.134, 5.669], [3.445, 8.294, 10.495], [1.957, 2.213, 5.334], [8.108, 7.079, 12.856], [1.336, 4.87, 5.85], [5.695, 9.718, 9.944], [1.272, 5.188, 13.106], [2.113, 3.193, 11.69], [9.921, 7.454, 9.935], [2.769, 1.692, 9.729], [6.262, 1.3, 11.336], [5.187, 2.816, 19.036], [1.584, 4.148, 20.878], [8.644, 6.76, 20.947], [1.597, 7.016, 23.045], [4.774, 7.212, 17.211], [10.518, 3.958, 18.944], [8.597, 5.65, 24.521], [10.347, 4.351, 24.15], [5.1, 1.767, 23.048], [5.1, 5.648, 24.517], [10.415, 5.358, 20.463], [8.563, 1.527, 20.893], [1.507, 2.672, 19.429], [8.625, 7.912, 19.303], [6.845, 9.6, 24.147], [6.85, 4.354, 24.148], [4.807, 4.661, 17.692], [6.946, 0.148, 20.452], [6.846, 8.127, 22.755], [5.078, 4.204, 20.713], [1.596, 1.765, 23.049], [1.64, 6.716, 20.864], [1.596, 8.456, 24.57], [8.595, 0.398, 24.524], [5.351, 8.107, 19.015], [10.31, 0.113, 20.478], [10.345, 9.602, 24.148], [3.348, 2.877, 22.763], [10.348, 2.877, 22.762], [8.594, 8.457, 24.567], [5.101, 3.207, 24.574], [1.069, 0.528, 16.634], [8.64, 9.422, 20.703], [5.018, 6.713, 20.714], [6.991, 1.366, 18.784], [5.094, 0.398, 24.52], [10.347, 8.127, 22.758], [3.347, 8.128, 22.758], [1.436, 9.411, 20.546], [8.597, 7.015, 23.042], [3.328, 5.212, 20.469], [7.088, 9.305, 18.72], [5.096, 7.016, 23.043], [3.348, 4.351, 24.15], [1.6, 1.407, 20.976], [1.598, 5.646, 24.518], [9.726, 8.898, 16.005], [6.796, 5.322, 20.46], [10.302, 6.765, 18.953], [1.749, 3.252, 14.939], [1.554, 7.947, 19.083], [2.826, 5.666, 15.702], [8.598, 3.208, 24.574], [5.319, 9.478, 20.632], [10.344, 5.598, 22.562], [6.968, 6.761, 19.023], [8.597, 1.765, 23.049], [5.032, 1.458, 20.676], [1.597, 3.205, 24.577], [3.34, 0.349, 22.563], [9.248, 7.512, 13.963], [3.347, 5.6, 22.563], [10.343, 0.349, 22.564], [3.388, -0.156, 20.518], [5.097, 8.456, 24.571], [6.844, 0.35, 22.563], [8.714, 2.898, 19.104], [2.751, 6.13, 18.61], [1.594, 0.397, 24.522], [6.849, 5.599, 22.56], [6.85, 2.878, 22.76], [3.346, 9.603, 24.148], [8.197, 6.584, 16.5], [10.551, 5.124, 15.738], [3.542, 0.699, 15.404], [4.868, 1.961, 15.249], [10.225, 9.291, 18.635], [3.258, 3.486, 19.127], [8.826, 4.868, 16.068], [6.879, 3.863, 19.047], [3.432, 8.586, 19.486], [5.276, 2.11, 13.539], [3.808, 5.85, 17.178], [4.532, 6.651, 12.177], [8.669, 4.269, 20.632], [8.053, 7.841, 15.317], [6.556, 0.283, 17.107], [6.933, 7.247, 14.016], [10.328, 1.444, 18.991], [2.81, 0.819, 18.753], [8.09, 4.479, 14.735], [4.48, 3.464, 15.499], [5.031, 1.702, 17.298], [8.65, 0.52, 17.05], [2.973, -0.074, 17.039], [8.594, 3.591, 17.161], [2.189, 8.755, 17.234], [10.098, 10.161, 17.008], [7.127, 9.096, 16.003], [1.518, 4.805, 14.828]]}, "run_times": ["melt and quench of 2 cells with the learned potential PET-MAD, 64 runs (172 atoms): 4,335 to 5,712 s each on 4 vCPUs (AMD EPYC).", "r²SCAN relaxation, 128 runs (172 atoms): 114 to 1,247 s each on 16 vCPUs (AMD EPYC, Intel Xeon).", "HSE06 single point, 4 runs (172 atoms): 740 to 2,369 s each on 16 vCPUs (AMD EPYC, Intel Xeon)."]}